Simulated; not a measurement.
{"formula": "Ta3W", "space_group": "Fm-3m", "property": "relaxed structure and formation energy", "method": {"name": "r²SCAN", "program": "dft", "known_error": "On alloys and other crystals with few anions or none in our tests, it missed measured formation enthalpies by 0.05 eV per atom and volumes by 1.5% on average. Its competing phases and elements may have used one too. Put on one zero, their energies agreed within 0.13 meV per atom in nine of ten, but about one magnetic run in fifty ended in another state."}, "notes": ["A learned potential took the relaxation's first steps, and DFT finished it. No distortion of lower symmetry was looked for, except any that an order of spins or orbitals brings, so the crystal may be unstable against one.", "The values with spin–orbit coupling rest on a further run, with no atom moved. All the others leave it out.", "The hull is built from a list of measured and predicted phases of these elements, in the same method. Most of those were relaxed by a learned potential and then loosely by DFT, which in a few left the potential's cell as it was.", "In our tests the cohesive energies of 22 transition metals missed by 0.4 eV per atom on average, and a compound carries its elements' errors in proportion.", "The states at the Fermi level are averaged over about 0.1 eV.", "A label such as Ta1 counts that element's sites, in the structure's order.", "The formation energy is relative to bcc Ta and bcc W.", "The relaxed crystal is itself among the listed phases, one from the Materials Project."], "values": {"formation_energy_eV_per_atom": -0.04, "energy_above_hull_meV_per_atom": 24, "cohesive_energy_eV_per_atom": 8.0, "band_gap_eV": 0.0, "states_at_fermi_level_per_eV_per_atom": 0.98, "unenhanced_sommerfeld_coefficient_mJ_per_K2_per_mol_of_atoms": 2.3, "density_g_per_cm3": 17.36, "volume_Å3_per_atom": 17.37, "magnetic_order": "none", "formation_energy_with_spin_orbit_eV_per_atom": -0.037, "band_gap_with_spin_orbit_eV": 0.0, "states_at_fermi_level_with_spin_orbit_per_eV_per_atom": 1.01, "dimensions_of_bonding": 3, "is_polar": false, "nearest_neighbours_Å": {"Ta–Ta": 2.83, "Ta–W": 2.83}, "neighbours": {"Ta1": "8 Ta at 2.83 Å and 6 W at 3.26 Å", "Ta2": "4 W at 2.83 Å and 10 Ta (4 at 2.83 and 6 at 3.26 Å)", "W": "14 Ta (8 at 2.83 and 6 at 3.26 Å)"}, "lowest_mixture_of_other_formulas": [{"formula": "Ta4W", "space_group": "I4/m", "share_of_atoms": 0.625, "formation_energy_eV_per_atom": -0.052, "structure_is_from": "Alexandria"}, {"formula": "Ta2W", "space_group": "I4/mmm", "share_of_atoms": 0.375, "formation_energy_eV_per_atom": -0.079, "structure_is_from": "Alexandria"}], "energy_above_that_mixture_meV_per_atom": 22}, "structure": {"cell": {"a": 6.526}, "sites": [["Ta", "4a", 0, 0, 0], ["Ta", "8c", 0.25, 0.25, 0.25], ["W", "4b", 0.5, 0.5, 0.5]], "relaxed_in": "r²SCAN", "before_relaxation": {"source": "an ordered model of a disordered alloy, made by putting other elements into a structure from the Materials Project or the Crystallography Open Database and relaxing it with the learned potential PET-OMat", "space_group": "Fm-3m", "cell": {"a": 6.559}, "sites": [["Ta", "4a", 0, 0, 0], ["Ta", "8c", 0.25, 0.25, 0.25], ["W", "4b", 0.5, 0.5, 0.5]]}}, "notes_on_the_results": {"notes": ["The crystal lies 24 meV per atom above another structure of this formula, one from Alexandria in space group Immm. That structure has a formation energy of −0.064 eV per atom and 17.4 Å³ per atom, and is listed with 4 atoms in its primitive cell. On its own mesh of k-points, that structure's gap is zero in r²SCAN.", "No lower state came from starting with parallel or opposed spins."]}, "run_times": {"relaxation_and_ground_state": ["The learned potential PET-MAD, first guess at the structure, which DFT may not use (4 atoms): 12 s on 4 vCPUs (Intel Xeon).", "r²SCAN single point, 12 runs: from 3 s (4 atoms, 8×8×8 k-mesh, spin-polarised, light settings) to 12 s (8 atoms, 256 k-points, spin-polarised, light settings) on 4 vCPUs, summing to 65 s.", "r²SCAN relaxation, 2 runs (4 atoms, 4 steps): 5 s (8×8×8 k-mesh) and 9 s (15×15×15 k-mesh) on 4 vCPUs (Intel Xeon 6975P-C).", "r²SCAN single point with band energies (4 atoms, 9×9×9 k-mesh, bands at 108 k-points): 21 s on 4 vCPUs (AMD EPYC 7571).", "r²SCAN single point with density of states (4 atoms, 2,000 k-points): 14 s on 4 vCPUs (AMD EPYC 7R43).", "r²SCAN+SOC single point with density of states (4 atoms, 2,000 k-points): 30 s on 4 vCPUs (Intel Xeon Platinum 8259CL).", "Together these used 10 vCPU-minutes."]}}